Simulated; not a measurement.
{"formula": "Tl2CeNp2S6", "space_group": "C2/m", "property": "electric field gradients and quadrupole couplings", "method": {"name": "r²SCAN+rVV10", "program": "dft", "known_error": "In our tests on 74 crystals, none a known magnet or with a U, 83 quadrupole couplings lay typically 10% from the measured ones, but small ones can be far off, and in four salts with nearly degenerate d orbitals Fe's Mössbauer splittings were mostly 1.6 to 3 times too large."}, "notes": ["The gradients are for atoms at rest. Vzz is the tensor's principal value of largest size. A coupling is the size of eQVzz/h, for the isotope's tabulated quadrupole moment Q (Stone, IAEA, INDC(NDS)-0833, 2021). A site's number counts its element's sites in the structure's order.", "Spin–orbit coupling is left out, which can move the gradients at and beside Tl, Ce and Np. In our tests it moved some heavy elements' by next to nothing, and Bi's in Bi₂Se₃ by over half.", "We haven't compared a gradient at Tl with measurement, so the known error doesn't cover it.", "The gradients are those of the magnetic state, whose order, uneven filling of the orbitals or slight distortion can give a site a gradient or an asymmetry that the structure's symmetry forbids. Where it makes a site's atoms differ, the largest is given. An NQR line leaves out the hyperfine field of that order, which would split it.", "The remaining notes are on the crystal's structure and ground state.", "r²SCAN leaves the 4f electron of trivalent Ce at the Fermi level, which can make an insulator a metal. A partly filled 4f shell has several states in r²SCAN, and a calculation can end in one that is up to 0.1 eV per atom above the lowest.", "A partly filled 5f shell has several states in r²SCAN, and a calculation can end in one that is up to 0.1 eV per atom above the lowest, with another gap and another ranking of the magnetic orders.", "The ground state's moments on neptunium are the spins alone, without the orbital moments that spin–orbit coupling brings. The real moments on neptunium, and their order, may be quite different, or they may vanish.", "r²SCAN puts the filled 5f levels of neptunium too high and the empty ones too low, so the real gap may be much wider than r²SCAN's.", "With spin–orbit coupling a gap in r²SCAN+rVV10 is usually too narrow, so it needn't be nearer the real one than the gap without.", "r²SCAN+rVV10 can choose the wrong magnetic order, or give one to a crystal that really has none."], "caution": "Some of these results are doubtful; see the notes after them.", "values": {"sites": {"Tl": {"Vzz_1e21_V_per_m2": -6.36, "asymmetry": 0.07}, "Ce": {"Vzz_1e21_V_per_m2": null}, "Np": {"Vzz_1e21_V_per_m2": null}, "S1": {"Vzz_1e21_V_per_m2": 1.71, "asymmetry": 0.88, "Vzz_axis": "at 83° to its shortest bond (to Ce)", "isotope": "33S", "quadrupole_coupling_size_MHz": 2.87, "highest_NQR_line_MHz": 1.61}, "S2": {"Vzz_1e21_V_per_m2": 1.6, "asymmetry": 0.93, "Vzz_axis": "at 80° to its shortest bond (to Np)", "isotope": "33S", "quadrupole_coupling_size_MHz": 2.69, "highest_NQR_line_MHz": 1.53}}}, "structure": {"cell": {"a": 7.071, "b": 12.246, "c": 7.745, "beta": 107.69}, "sites": [["Tl", "4g", 0, 0.1676, 0], ["Ce", "2c", 0, 0, 0.5], ["Np", "4h", 0, 0.3342, 0.5], ["S", "4i", 0.265, 0, 0.3005], ["S", "8j", 0.2317, 0.168, 0.6982]], "relaxed_in": "r²SCAN+rVV10", "starting_structure": "a calculated one from the Alexandria database"}, "ground_state": {"method": "r²SCAN+rVV10", "program": "dft", "energy_above_hull_meV_per_atom": 67, "magnetic_order": "ferromagnetic", "kind_of_order_is_decided_in_this_method": false}, "notes_on_the_results": {"notes": ["In 10²¹ V/m², Vzz comes out as +6.0 (asymmetry 0.43) at Ce and +20.1 (asymmetry 0.12) at Np. That isn't given as a value, since the f shell may be partly filled, and this calculation can't be relied on for which of its orbitals are filled.", "By Löwdin's projections, S1's p orbital along the axis of Vzz holds 1.51 electrons, and the two across it 1.54 each on average; S2's p orbital along the axis of Vzz holds 1.51 electrons, and the two across it 1.55 each on average. These counts move charge from anions to cations, so they compare only between sites with like neighbours, and to about 0.03 electron. In our tests an imbalance of under 0.2 electron followed the gradient poorly.", "Where the asymmetry is near 1, Vzz's sign and axis say little.", "The remaining notes are on the crystal's structure and ground state.", "The magnetic order is undecided, since the lowest states are too close to rank with confidence."]}, "run_times": {"this_property": ["r²SCAN+rVV10 single point with electric field gradients (11 atoms, 288 k-points, spin-polarised): 94 s on 16 vCPUs (AMD EPYC).", "r²SCAN+rVV10 single point (11 atoms, 288 k-points, spin-polarised): 3.9 min on 16 vCPUs (Intel Xeon).", "Together these used 88 vCPU-minutes."]}}